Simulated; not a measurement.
{"formula": "SrPdSn6", "space_group": "Amm2", "property": "Mössbauer parameters", "of": {"nucleus": "119Sn"}, "method": {"name": "r²SCAN", "program": "dft", "known_error": "In our tests its isomer shifts missed 27 measured ones by 0.12 mm/s on average, and its splittings were typically a quarter off, and too large for tin(II)."}, "notes": ["The parameters are for atoms at rest. Velocities are for the γ ray of 23.87 keV. The splitting has the sign of eQVzz, for the excited level's tabulated quadrupole moment Q of −132 mb (Stone, IAEA, INDC(NDS)-0833, 2021). A site's number counts its element's sites in the structure's order.", "The isomer shift is against CaSnO₃ or SnO₂, from the density at the nucleus by a straight line that is fitted to the measured shifts of 27 sites. How well it ranks similar crystals hasn't been tested.", "Spin–orbit coupling is left out, which can move the gradients at and beside Sn. In our tests it moved some heavy elements' by next to nothing, and Bi's in Bi₂Se₃ by over half.", "Where the asymmetry is near 1, the signs and Vzz's axis say little.", "The remaining notes are on the crystal's structure and ground state.", "r²SCAN puts grey tin, the reference for Sn, about 0.1 eV per atom too far below white tin, the metal (against the real difference in Mehl et al., arXiv:2010.07168). So a metal's formation energy can be about 0.1 eV too high for each Sn atom, as our fit to measured intermetallics also finds, with a wide scatter. That changes its energy above the hull only where elemental Sn is a competing phase."], "structure": {"cell": {"a": 4.316, "b": 8.711, "c": 11.441}, "sites": [["Sr", "2a", 0, 0, 0], ["Pd", "2a", 0, 0, 0.401], ["Sn", "2b", 0.5, 0, 0.2395], ["Sn", "2b", 0.5, 0, 0.757], ["Sn", "4d", 0, 0.2465, 0.7465], ["Sn", "4e", 0.5, 0.172, 0.5038]], "relaxed_in": "r²SCAN", "starting_structure": "a calculated one from the Alexandria database"}, "values": {"sites": {"Sn1": {"isomer_shift_mm_per_s": 2.38, "quadrupole_splitting_mm_per_s": -0.44, "Vzz_1e21_V_per_m2": 4.83, "asymmetry": 0.75, "Vzz_axis": "along b"}, "Sn2": {"isomer_shift_mm_per_s": 2.38, "quadrupole_splitting_mm_per_s": 0.37, "Vzz_1e21_V_per_m2": -3.98, "asymmetry": 0.83, "Vzz_axis": "along c"}, "Sn3": {"isomer_shift_mm_per_s": 2.46, "quadrupole_splitting_mm_per_s": 0.83, "Vzz_1e21_V_per_m2": -9.95, "asymmetry": 0.22, "Vzz_axis": "at 81° to its shortest bond (to Pd)"}, "Sn4": {"isomer_shift_mm_per_s": 2.7, "quadrupole_splitting_mm_per_s": -1.35, "Vzz_1e21_V_per_m2": 16.0, "asymmetry": 0.3, "Vzz_axis": "at 69° to its shortest bond (to Pd)"}}, "mean_isomer_shift_mm_per_s": 2.51}, "ground_state": {"method": "r²SCAN", "program": "dft", "energy_above_hull_meV_per_atom": 143, "magnetic_order": "none"}, "notes_on_the_results": {"notes": ["By Löwdin's projections, Sn1's valence shell holds 1.48 s and 2.55 p electrons, of which the p orbital along the axis of Vzz holds 0.80 electrons, and the two across it 0.88 each on average; Sn3's valence shell holds 1.52 s and 2.49 p electrons, of which the p orbital along the axis of Vzz holds 0.91 electrons, and the two across it 0.79 each on average; Sn4's valence shell holds 1.61 s and 2.38 p electrons, of which the p orbital along the axis of Vzz holds 0.65 electrons, and the two across it 0.87 each on average. These counts move charge from anions to cations, so they compare only between sites with like neighbours, and to about 0.03 electron. In our tests such counts followed large changes of a gradient, but not always those of about 10%. In a few test crystals an s electron was worth about +3.6 mm/s of shift, and a p electron −0.4."]}, "run_times": {"this_property": ["r²SCAN single point with electric field gradients, 2 runs (8 atoms): 26 s (864 k-points) and 79 s (1,920 k-points) on 16 vCPUs (Intel Xeon).", "r²SCAN single point (8 atoms, 384 k-points): 67 s on 4 vCPUs (Intel Xeon).", "Together these used 32 vCPU-minutes."]}}